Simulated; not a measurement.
{"formula": "Pr7Ni2Si5", "space_group": "Pnma", "property": "Bader charges", "method": {"name": "r²SCAN, with Bader's analysis of the density", "program": "our DFT code", "known_error": "In our tests on ten compounds of lanthanides with 4f in the core, our DFT code's charge on the lanthanide was 0.03 to 0.08 e higher than VASP's, and no other element's differed by more."}, "notes": ["Sites are numbered by element in the order of the structure's list, and are given only where an element's atoms differ by 0.05 e or more.", "A Bader charge is not an oxidation state: in a salt it's usually smaller, and in an alloy it also counts how the atoms share the space.", "Our own script averages the atoms' charges, and gives any maximum of the density on a bond between two like atoms of a non-metal or metalloid to those atoms.", "The remaining notes are on the crystal's structure and ground state.", "Pr is calculated as trivalent, with its 4f electrons held in the core, so their moment and levels are left out. Its PAW file is pslibrary's, regenerated with an added f projector that was set by agreement with VASP."], "caution": "Some of these results are doubtful; see the notes after them.", "structure": {"cell": {"a": 23.236, "b": 4.312, "c": 13.748}, "sites": [["Pr", "4c", 0.0188, 0.25, 0.1158], ["Pr", "4c", 0.0687, 0.25, 0.5434], ["Pr", "4c", 0.2257, 0.25, 0.3954], ["Pr", "4c", 0.2349, 0.25, 0.6586], ["Pr", "4c", 0.3657, 0.25, 0.5238], ["Pr", "4c", 0.3826, 0.25, 0.2487], ["Pr", "4c", 0.397, 0.25, 0.8045], ["Ni", "4c", 0.0194, 0.25, 0.743], ["Ni", "4c", 0.2275, 0.25, 0.0281], ["Si", "4c", 0.0057, 0.25, 0.34], ["Si", "4c", 0.0731, 0.25, 0.8916], ["Si", "4c", 0.1678, 0.25, 0.1782], ["Si", "4c", 0.1792, 0.25, 0.8766], ["Si", "4c", 0.3327, 0.25, 0.0276]], "relaxed_in": "r²SCAN", "starting_structure": "a calculated one from the Materials Project"}, "values": {"mean_charges_e": null}, "ground_state": {"method": "r²SCAN", "program": "our DFT code", "energy_above_hull_meV_per_atom": 0, "magnetic_order_without_4f_moments": "ferromagnetic", "kind_of_order_is_decided_in_this_method": false}, "notes_on_the_results": {"notes": ["A run for this analysis departs from the ground state's: a moment differs by 2.11 μB. So one of the two isn't converged, or they are in different states. For that reason its figures, which follow, don't count as the crystal's values.", "Bader charges, in e, as each element's mean: Pr +1.31, Ni −0.86 and Si −1.49.", "Where an element's atoms differ, their charges by site are: Pr1 +1.25, Pr2 +1.37, Pr3 +1.35, Pr4 +1.29, Pr5 +1.23, Pr6 +1.32, Pr7 +1.35, Si1 −1.44, Si2 −1.26, Si3 −1.73, Si4 −1.26 and Si5 −1.74.", "The atoms' regions have mean volumes, in Å³, of: Pr 23.5, Ni 17.8 and Si 28.8.", "The remaining notes are on the crystal's structure and ground state.", "The magnetic order is undecided, since a rougher run with opposed spins, which are slight within the atomic spheres, ended near or below parallel spins and wasn't followed up. DFT often gives a metal weak moments, outside its 4f shells, that the real one lacks, so this one's may not be real. In the real crystal, ordered 4f spins can induce such weak moments, and set their order."]}, "run_times": {"this_property": ["Our DFT code, r²SCAN single point with Bader charges (56 atoms, 72 k-points, spin-polarised): 82 min on 32 vCPUs (Intel Xeon)."]}}